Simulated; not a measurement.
{"formula": "IrSi3P2", "space_group": "P1", "property": "piezoelectric response", "method": {"name": "r²SCAN, from the Berry phases and stresses of strained cells, the Born charges and the vibrations at Γ, at 0 K", "program": "dft", "known_error": "In our tests of r²SCAN on three crystals like wurtzite, d₃₃ was 2 to 20% from the measured one, and a soft crystal's coefficients, or those whose electrons' and atoms' parts largely cancel, can be much further off."}, "notes": ["The coefficients are the independent ones of one domain, in Voigt's notation, with x along a and y in the plane of a and b. e is for a held strain, and d for a free crystal. Both change sign in the inverted crystal.", "The values leave out spin–orbit coupling."], "caution": "Some of these results are doubtful; see the notes after them.", "structure": {"cell": {"a": 5.12, "b": 5.512, "c": 7.581, "alpha": 94.83, "beta": 93.4, "gamma": 109.32}, "sites": [["Ir", "1a", 0, 0, 0], ["Ir", "1a", 0.1248, 0.2476, 0.3958], ["Si", "1a", 0.1921, 0.7263, 0.8242], ["Si", "1a", 0.339, 0.998, 0.2262], ["Si", "1a", 0.4796, 0.2811, 0.6398], ["Si", "1a", 0.6946, 0.6108, 0.0847], ["Si", "1a", 0.7762, 0.2468, 0.1703], ["Si", "1a", 0.8132, 0.8711, 0.4942], ["P", "1a", 0.3161, 0.3879, 0.8979], ["P", "1a", 0.4302, 0.6502, 0.3099], ["P", "1a", 0.6303, 0.965, 0.7504], ["P", "1a", 0.9207, 0.5218, 0.5714]], "relaxed_in": "r²SCAN", "starting_structure": "a calculated one from the Alexandria database"}, "values": {"largest_longitudinal_e_C_per_m2": 0.16, "largest_longitudinal_d_pC_per_N": 0.6, "largest_shear_d_pC_per_N": 1.0, "size_of_hydrostatic_d_pC_per_N": 0.7, "largest_longitudinal_g_mV_m_per_N": 3.6, "largest_thickness_coupling_k2_percent": 0.1, "largest_shear_thickness_coupling_k2_percent": 0.0, "largest_clamped_film_e31f_C_per_m2": 0.13, "largest_harvesting_figure_GPa": 0.12, "e_C_per_m2": {"e11": -0.11, "e12": -0.1, "e13": -0.01, "e14": 0.04, "e15": -0.02, "e16": -0.01, "e21": 0.13, "e22": 0.01, "e23": 0.05, "e24": 0.02, "e25": -0.02, "e26": -0.04, "e31": -0.04, "e32": -0.01, "e33": -0.09, "e34": 0.0, "e35": -0.06, "e36": -0.02}, "d_pC_per_N": {"d11": -0.5, "d12": -0.2, "d13": 0.2, "d14": 0.4, "d15": -0.2, "d16": 0.0, "d21": 0.5, "d22": -0.1, "d23": 0.0, "d24": 0.1, "d25": -0.2, "d26": -0.2, "d31": 0.0, "d32": 0.0, "d33": -0.4, "d34": 0.0, "d35": -0.4, "d36": -0.2}}, "ground_state": {"method": "r²SCAN", "program": "dft", "energy_above_hull_meV_per_atom": 84, "magnetic_order": "none"}, "notes_on_the_results": {"notes": ["Elastic constants, with the atoms free and no field: C₁₁ = 261, C₁₂ = 91.0, C₁₃ = 99.2, C₂₂ = 313, C₂₃ = 60.0, C₃₃ = 218, C₄₄ = 88.6, C₅₅ = 120 and C₆₆ = 122 GPa, among others.", "The longitudinal e is largest in size along (x, y, z) = (0.84, −0.44, 0.32), at −0.16 C/m². Of that, −0.14 comes from the electrons with the atoms held, and −0.02 from the atoms' shifts.", "A plate's most nearly longitudinal thickness vibration has a coupling k² of up to 0.1%, with the plate's normal along (x, y, z) = (0.84, −0.46, 0.29). Along it, the static permittivity with the cell held is 18.3, and the stiffness against stretching is 303 GPa. A shear thickness vibration's k² is under 0.1% in any cut.", "In a film that its substrate holds in the plane, the transverse coefficient e₃₁,f, which is the charge on its faces for a stretch in the plane, is up to 0.13 C/m² in size, with the film's normal along (x, y, z) = (0.10, 0.95, −0.29). With that normal, e₃₁,f is +0.13 C/m² for a stretch along (x, y, z) = (0.94, −0.19, −0.28), against +0.08 for one across that. Of the +0.13, +0.06 comes from the electrons with the atoms held, and +0.07 from the atoms' shifts, to which the vibration at 552 cm⁻¹ (86% Si and 14% P, by kinetic energy) gives +0.07. The harvesting figure e₃₁,f²/ε is up to 0.12 GPa, with the normal along (x, y, z) = (0.12, 0.95, −0.28), where the film's relative permittivity is 17.0.", "In size, the largest longitudinal d is 0.6 pC/N, along (x, y, z) = (0.92, −0.37, 0.11). The largest voltage coefficient g of a plate with electrodes on its faces, which is d over the free crystal's permittivity, both along its normal, is 3.6 mV m/N, along (x, y, z) = (0.93, −0.37, 0.08). The largest shear coefficient of any cut is 1.0 pC/N in size, with the field along (x, y, z) = (−0.57, 0.43, 0.71), and the shear in a plane that contains the field. The hydrostatic coefficient, which is the polarisation that an equal pressure on all sides gives, is 0.7 pC/N in size.", "A run warned that its k-mesh is coarse for the Berry phase, since the states at two neighbouring points overlap by only 0.78. So e and the figures that follow from it may be off, by an amount that we haven't tested.", "The remaining notes are on the crystal's structure and ground state.", "At its size, the gap in r²SCAN is typically 20 to 40% too narrow, by our tests, and can be under half the real one."]}, "run_times": {"this_property": ["r²SCAN DFPT Γ-point phonons, permittivity and Born charges with their ground state (12 atoms, 120 k-points, further k-points of its own for the field's response): 75 s on 16 vCPUs (AMD EPYC).", "r²SCAN single point with Berry-phase polarisation, 13 runs (12 atoms, 210 k-points): 7 to 34 s each on 16 vCPUs, summing to 3.3 min.", "Together these used 73 vCPU-minutes."]}}